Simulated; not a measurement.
{"formula": "HfTaSe4", "space_group": "P2/m", "property": "Bader charges", "method": {"name": "r²SCAN+rVV10, with Bader's analysis of the density", "program": "our DFT code", "known_error": "In our tests on over 100 crystals, our DFT code's and VASP's mean charges of an element differed by 0.01 e in the median, and by about 0.3 e at most, in perchlorates, where our DFT code's match a calculation with all the electrons."}, "notes": ["Sites are numbered by element in the order of the structure's list, and are given only where an element's atoms differ by 0.05 e or more.", "A Bader charge is not an oxidation state: in a salt it's usually smaller, and in an alloy it also counts how the atoms share the space.", "Our own script averages the atoms' charges, and gives any maximum of the density on a bond between two like atoms of a non-metal or metalloid to those atoms.", "Electrons between the atoms, as in an electride, count as an atom's unless the density has a maximum there.", "The values leave out spin–orbit coupling."], "structure": {"cell": {"a": 6.271, "b": 3.601, "c": 6.703, "beta": 107.57}, "sites": [["Hf", "1a", 0, 0, 0], ["Ta", "1e", 0.5, 0.5, 0], ["Se", "2m", 0.2581, 0, 0.7505], ["Se", "2n", 0.2558, 0.5, 0.2518]], "relaxed_in": "r²SCAN+rVV10", "starting_structure": "a calculated one from the Alexandria database"}, "values": {"mean_charges_e": {"Hf": 1.99, "Ta": 1.8, "Se": -0.95}, "charges_of_unlike_sites_e": {"Se1": -0.92, "Se2": -0.97}, "mean_basin_volumes_Å3": {"Hf": 12.9, "Ta": 13.7, "Se": 29.4}}, "ground_state": {"method": "r²SCAN+rVV10", "program": "our DFT code", "energy_above_hull_meV_per_atom": 52, "magnetic_order": "none"}, "run_times": {"this_property": ["Our DFT code, r²SCAN+rVV10 single point with Bader charges (6 atoms, 616 k-points): 22 s on 16 vCPUs (Intel Xeon)."]}}